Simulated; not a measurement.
{"formula": "La4ScTe5", "space_group": "I4/mmm", "property": "optical response and colour of a metal", "method": {"name": "r²SCAN+rVV10", "program": "dft", "known_error": "In our tests on 21 metals, its reflectance near 633 nm missed the measured one by 4 percentage points in the median, but by 19 to 28 in copper, TiN and AuAl₂, and in an earlier test by 38 in VN."}, "notes": ["The spectrum is that of independent particles, without local fields or spin–orbit coupling. The free electrons' damping isn't calculated, but taken as 0.1 eV. The transitions between bands are smeared by 0.1 eV, and their lifetimes, which would smooth peaks and dips, are left out.", "A reflectance is a flat surface's at normal incidence, and the colour is that of its mirror reflection in daylight. They and ε are means over polarisations. The film is free-standing and has that mean ε, and the sunlight is AM1.5G. The sphere is far smaller than the wavelength, and a value for a range is a mean over photon energy. The dip is the lowest clear local minimum from 390 to 750 nm, and its place is only rough.", "r²SCAN+rVV10 misplaces the f levels of La, so the transitions from or to them are unreliable.", "The lowest plasmon is taken as the first energy at which ε₁ rises through zero with an ε₂ under 2, or under 5 if that zero is sharp. The strongest peak of energy loss can lie far higher. Over 8 eV ε₁ often grazes zero, so the plasmon can be many eV wide, and another zero could have counted. Its energy hasn't been tested against measurement."], "caution": "The crystal's structure or ground state is in some doubt; see the notes after the results.", "values": {"unscreened_plasma_energy_of_free_electrons_eV": 3.81, "least_unscreened_plasma_energy_over_polarisations_eV": 3.09, "polarisation_of_plasmon_and_onset": "across c", "lowest_plasmon_eV": 13.96, "interband_onset_eV": null, "reflectance_percent": {"450 nm": 21, "550 nm": 17, "633 nm": 18, "650 nm": 19}, "permittivity_at_633_nm": {"ε1": 1.4, "ε2": 3.3}, "dip_in_reflectance": {"wavelength_nm": 520, "reflectance_percent": 16}, "interband_ε2": {"0.5 eV": 55, "0.75 eV": 14, "1 eV": 6.8, "1.25 eV": 4.3, "1.5 eV": 3.5, "2 eV": 3.2, "3 eV": 3.9, "5 eV": 8.5}, "colour_CIELAB": {"L*": 49, "a*": 6, "b*": -5, "C*": 8}, "sunlight_absorbed_by_an_opaque_piece_percent": 55, "daylight_through_a_10_nm_film_percent": 71, "width_of_hyperbolic_range_eV": 0.0, "absorption_of_a_small_sphere_in_water_um2_per_um3": {"400 to 700 nm": 16, "700 to 1350 nm": 23}, "mean_interband_ε2_from_800_to_2500_nm": 12}, "structure": {"cell": {"a": 4.5, "c": 31.765}, "sites": [["La", "4e", 0, 0, 0.1937], ["La", "4e", 0, 0, 0.3989], ["Sc", "2a", 0, 0, 0], ["Te", "2b", 0, 0, 0.5], ["Te", "4e", 0, 0, 0.0916], ["Te", "4e", 0, 0, 0.2967]], "relaxed_in": "r²SCAN+rVV10", "starting_structure": "a calculated one from the Alexandria database"}, "ground_state": {"method": "r²SCAN+rVV10", "program": "dft", "energy_above_hull_meV_per_atom": 59, "magnetic_order": "none"}, "notes_on_the_results": {"notes": ["The free electrons' plasma energy is 3.81 eV (4.1 across c and 3.1 along c). The plasmon is given for light polarised across c, where the crystal conducts best. That polarisation's ε₁ first rises through zero at 1.81 eV, but with an ε₂ of 3.0 that is too damped to count as a plasmon. With such a loss a zero counts only if its width is under a fifth of its energy, and this one's width is 0.50 eV. The lowest zero that is sharp, or has little loss, is the plasmon at 13.96 eV.", "Up to 8 eV, the mean ε₂ of the transitions between bands has a local peak of 9.6 at 5.3 eV. For light polarised across c, the ε₂ of the transitions between bands is already over 1 at 0.3 eV, the lowest energy that is looked at, so no onset is given. A clear window, in which it stays under 1 just above the plasmon, is looked for only where the plasmon lies under 5 eV.", "At 633 nm, depending on the polarisation, it reflects 19% across c and 17% along c, a contrast of 2 points.", "Between 0.5 and 5 eV, a small sphere of it in water absorbs with its most prominent peak at 1.59 eV, where its cross-section for each volume is 45 μm² per μm³ and ε is −2.8 + 3.5i for the polarisation that absorbs most. The sphere's plasmon needs ε₁ near −3.5 and a small ε₂.", "From 5.50 eV to 6.40 eV, ε₁ is negative for one polarisation and positive for another, and that is the widest of several such stretches. But to count as hyperbolic it has to be larger in size than ε₂ in both, and no such range is 0.05 eV wide. Within that stretch it comes nearest at 6.31 eV, where ε is 1.3 + 9.4i across c and −1.0 + 7.6i along c.", "The remaining notes are on the crystal's structure and ground state.", "Another structure of this formula, one from Alexandria in space group R-3m, lies 30 meV per atom below the crystal."]}, "run_times": {"this_property": ["r²SCAN+rVV10 single point with independent-particle optics (10 atoms, 200 k-points, 210 bands, k·p interpolation between the k-points): 2.0 min on 4 vCPUs (AMD EPYC)."]}}